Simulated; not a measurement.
{"formula": "InSe", "space_group": "R3m", "property": "the cohesive energy", "method": {"name": "diffusion Monte Carlo on cohesion, starting from the crystal as relaxed in r²SCAN+rVV10", "program": "QMCPACK 4.4.0; Quantum ESPRESSO 7.5", "as_run": ["QMCPACK calculated the energy by diffusion Monte Carlo, with the nodes of LDA's orbitals, for the structure that r²SCAN+rVV10 relaxed, and moved no atom."], "by_quantity": ["cohesive energy: diffusion Monte Carlo"], "in_general": "Fixed-node diffusion Monte Carlo on LDA's orbitals with ccECP pseudopotentials, extrapolated from two supercells and two time steps, without vibrations or spin–orbit coupling. In our tests this set-up missed twelve simple crystals' measurements without zero-point energy (Goldzak et al., 2022) by 0.05 eV per atom on average and 0.12 at most. r²SCAN's average was 0.06. This set-up missed some compounds of Ti or later groups' metals by up to 0.8. Quantum ESPRESSO gives the crystal's orbitals and size corrections, and QMCPACK its energy. The free atoms are QMCPACK's on PySCF's orbitals, or PySCF's alone for H, Li, Be, Na and Mg. Our own scripts extrapolate the energies.", "caveats": ["In our tests, compounds of Ga, Ge, In, Sn, Pb and Bi, whose pseudopotentials have the outer d shell in the core, were bound from 0.5 eV too strongly to 1.2 too weakly for each such atom, so the cohesive energy of InSe may be off by up to 0.60 eV per atom, beyond its error.", "Spin–orbit coupling, which is left out, lowers the free atoms by about 0.16 eV per atom, by measured or calculated levels, so the cohesive energy of InSe is too high by up to about that much, here and in a functional alike.", "The error is that of the walks' statistics and of the extrapolation from two supercells to an endless crystal, with an allowance for the fixed nodes and the pseudopotentials. That allowance, 0.06 eV per atom, mostly cancels between two forms of one formula. But a run scatters by about 0.02, or about its statistical error where that is larger, and such scatter doesn't cancel."]}, "notes": ["QMCPACK calculated the energy by diffusion Monte Carlo, with the nodes of LDA's orbitals, for the structure that r²SCAN+rVV10 relaxed, and moved no atom.", "The error is that of the walks' statistics and of the extrapolation from two supercells to an endless crystal, with an allowance for the fixed nodes and the pseudopotentials. That allowance, 0.06 eV per atom, mostly cancels between two forms of one formula. But a run scatters by about 0.02, or about its statistical error where that is larger, and such scatter doesn't cancel. The statistical error is a chosen aim, which longer walks would lower."], "values": {"cohesive_energy_by_diffusion_Monte_Carlo_in_eV_per_atom": 3.23, "correction_by_diffusion_Monte_Carlo_to_the_cohesive_energy_in_eV_per_atom": null}, "structure": {"cell": {"a": 4.019, "c": 25.252}, "sites": [["In", "3a", 0, 0, 0], ["In", "3a", 0, 0, 0.1103], ["Se", "3a", 0, 0, 0.2832], ["Se", "3a", 0, 0, 0.4938]], "relaxed_in": "r²SCAN+rVV10", "starting_structure": "a calculated one from the Materials Project"}, "notes_on_the_results": {"notes": ["Cohesive energy by diffusion Monte Carlo: 3.23 ± 0.07 eV per atom, from free atoms with the same pseudopotentials, without zero-point motion.", "r²SCAN+rVV10 itself gives 3.33 eV per atom. The difference, −0.10, doesn't count as a correction, since this set-up may have a larger error for such a compound.", "The walks were in supercells of 16 and 60 atoms at a time step of 0.025 Ha⁻¹, and in the smaller at 0.05 too. Their cohesive energies were first corrected in LDA, by −0.096 and +0.005 eV per atom for their k-points, and by −0.297 and −0.079 for their size, after Kwee, Zhang and Krakauer (2008). The extrapolation to an endless crystal then changes the larger's by −0.003, and that to no time step by +0.004. The walks' statistics alone give an error of 0.029. In our tests, compounds of Ga, Ge, In, Sn, Pb and Bi, whose pseudopotentials have the outer d shell in the core, were bound from 0.5 eV too strongly to 1.2 too weakly for each such atom, so the cohesive energy of InSe may be off by up to 0.60 eV per atom, beyond its error. Spin–orbit coupling, which is left out, lowers the free atoms by about 0.16 eV per atom, by measured or calculated levels, so the cohesive energy of InSe is too high by up to about that much, here and in a functional alike."], "on_the_method": {"uncertainty_of_the_calculation": {"cohesive energy": "0.07 eV per atom"}}}, "run_times": {"this_calculation": ["Quantum ESPRESSO, LDA ground states without and with the KZK finite-size correction (4 atoms, 144 k-points, 120 Ry cutoff): 25 s on 16 vCPUs (Intel Xeon)."]}}